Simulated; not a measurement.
{"title": "The residual resistivity of amorphous Mo60N15O25", "composition, at.%": {"Mo": 60.0, "N": 15.0, "O": 25.0}, "series": ["The residual resistivity of amorphous Mo–N–O with Mo:N about 4:1", "The residual resistivity of amorphous Mo–N–O with about 25 at.% O"], "method": "The Kubo–Greenwood formula, summed by our own script on the levels and velocities of plane-wave PAW DFT in VASP 6.6.1, in r²SCAN, PBEsol and LDA, all on structures that PBEsol relaxed at 520 eV on 2×2×2 k-points. Each method has one self-consistent run on each cell, on 8 other inequivalent k-points, at 400 eV, with a Gaussian smearing of 0.1 eV and the PBE PAW datasets N, O and Mo. The runs have no spin, and no moments were tried. A periodic cell conducts perfectly by itself, so each one's conductivity, as a mean over directions, was summed with an added scattering rate η of 0.1 to 0.5 eV (a Lorentzian's half width), and fitted to 1/(ρ + aη) + cη. The result is the cells' mean ρ, and the extrapolation is our own. The atoms are at rest, so it leaves out phonons, as well as grain boundaries, surfaces, spin–orbit coupling and localisation beyond the cell.", "structures found by": "Three glasses of 140 atoms in a cube were quenched on the learned potential PET-MAD-XS, which has no spin, with every mass set to 40 u. Each random packing was held at 4200 K for 4 ps, cooled to 1260 K at a fixed volume, in 20 ps, and then further at zero pressure. The learned potential PET-MAD relaxed its atoms, and PBEsol then relaxed those and its volume. That is a far faster quench than any real one, and a deposited film may be less dense, differently ordered, partly crystalline or of several phases.", "our tests": "We haven't tested the size of the glass's cell, or the speed of its quench.", "lab check": "This method missed its lab check on glasses. r²SCAN (or PBEsol, for one with moments) was off by a factor of 1.5 on average, where our limit for passing is 1.35, against the measured resistivities of 14 amorphous alloys of transition metals with Si, Al or N. It was too low for 12 of them, and sevenfold too low for the richest in Si. It also put two of Ti with Si in the wrong order, among three pairs that differ only in composition. All were of two elements, only one had N, and none had Cu, Ru, Rh, Ir, B, C, O or two transition metals.", "results": {"r²SCAN": {"the residual resistivity, in µΩ·cm": 248, "the same from each cell alone, µΩ·cm": [261, 231, 252], "the same from η of 0.2 to 0.6 eV, µΩ·cm": 243, "states at the Fermi level, per eV and atom": 0.45}, "PBEsol": {"the residual resistivity, in µΩ·cm": 231, "the same from each cell alone, µΩ·cm": [245, 216, 231], "the same from η of 0.2 to 0.6 eV, µΩ·cm": 226, "states at the Fermi level, per eV and atom": 0.49}, "LDA": {"the residual resistivity, in µΩ·cm": 229, "the same from each cell alone, µΩ·cm": [243, 215, 229], "the same from η of 0.2 to 0.6 eV, µΩ·cm": 224, "states at the Fermi level, per eV and atom": 0.5}}, "the methods' range, as % of their mean": 8, "each element's rough share of the states at the Fermi level within the atoms' spheres, in r²SCAN, %": {"Mo": 93, "N": 3, "O": 5}, "the relaxed cells, in PBEsol": {"density, g/cm³": 8.44, "shortest and typical distance from an atom of the first element to the nearest of the second, Å": {"N–N": [2.61, 2.99], "N–O": [2.39, 2.71], "N–Mo": [1.9, 1.99], "O–O": [2.39, 2.64], "O–Mo": [1.9, 2.03], "Mo–Mo": [2.23, 2.58]}}, "the first cell": {"vectors, Å": [[12.04, 0.0, 0.0], [0.0, 12.04, 0.0], [0.0, 0.0, 12.04]], "atoms, Å": [["N", 2.42, 8.84, 3.62], ["N", 4.45, 11.17, 3.59], ["N", 2.13, 9.28, 7.45], ["N", 7.15, 2.87, 10.24], ["N", 4.39, 12.02, 9.83], ["N", 7.32, 4.68, 5.43], ["N", 6.22, 9.66, 10.45], ["N", 4.63, 3.32, 4.33], ["N", 10.03, 6.88, 0.56], ["N", 10.44, 4.62, 6.18], ["N", 2.67, 3.2, 0.5], ["N", 7.51, 9.64, 4.45], ["N", 0.19, 9.05, 10.88], ["N", 6.83, 4.88, 2.43], ["N", 4.59, 7.42, 3.08], ["N", 8.16, 7.37, 10.52], ["N", 2.3, 2.99, 9.6], ["N", 10.79, 11.92, 10.7], ["N", 1.13, 6.08, 2.12], ["N", 3.1, 1.52, 3.05], ["N", 10.76, 7.93, 3.75], ["O", 4.99, 6.72, 5.51], ["O", 2.09, 3.79, 6.34], ["O", 2.89, 6.71, 11.72], ["O", 9.08, 10.94, 8.91], ["O", 4.22, 5.03, 1.87], ["O", 5.82, 9.26, 6.49], ["O", 10.52, 11.42, 1.69], ["O", 9.01, 0.01, 6.28], ["O", 3.84, 11.31, 7.28], ["O", 5.42, 0.4, 0.41], ["O", 7.3, 7.44, 1.06], ["O", 12.0, 9.0, 1.52], ["O", 0.08, 5.38, 11.63], ["O", 9.83, 2.27, 1.37], ["O", 10.69, 0.36, 4.13], ["O", 0.7, 4.63, 8.74], ["O", 10.99, 2.98, 3.97], ["O", 1.82, 0.72, 8.41], ["O", 7.06, 11.96, 7.88], ["O", 0.14, 11.08, 6.01], ["O", 4.5, 4.6, 7.37], ["O", 2.87, 10.65, 1.47], ["O", 2.74, 6.66, 6.62], ["O", 10.54, 4.73, 2.0], ["O", 10.95, 1.26, 7.9], ["O", 2.51, 11.55, 5.11], ["O", 3.91, 8.71, 10.06], ["O", 4.96, 6.72, 8.55], ["O", 0.66, 0.62, 2.12], ["O", 1.17, 1.65, 5.25], ["O", 5.03, 8.92, 0.6], ["O", 11.93, 10.71, 8.6], ["O", 2.23, 10.91, 10.7], ["O", 7.95, 0.88, 0.35], ["O", 5.31, 3.02, 0.34], ["Mo", 11.12, 3.62, 0.38], ["Mo", 5.78, 3.64, 8.72], ["Mo", 10.47, 1.84, 9.88], ["Mo", 7.85, 5.99, 3.86], ["Mo", 0.82, 7.46, 3.51], ["Mo", 1.29, 10.02, 2.53], ["Mo", 3.11, 7.7, 8.39], ["Mo", 4.13, 0.2, 1.92], ["Mo", 4.88, 1.16, 4.25], ["Mo", 0.09, 3.39, 5.64], ["Mo", 8.72, 5.7, 6.82], ["Mo", 0.51, 8.75, 8.76], ["Mo", 5.59, 1.6, 10.8], ["Mo", 2.74, 4.42, 8.32], ["Mo", 7.54, 1.17, 5.01], ["Mo", 2.73, 5.4, 3.12], ["Mo", 8.79, 5.62, 11.46], ["Mo", 0.67, 0.12, 10.13], ["Mo", 0.62, 2.42, 8.47], ["Mo", 0.53, 11.73, 4.11], ["Mo", 11.22, 10.28, 0.12], ["Mo", 5.93, 8.22, 4.53], ["Mo", 6.14, 11.36, 9.53], ["Mo", 10.11, 8.34, 7.22], ["Mo", 4.49, 10.58, 5.47], ["Mo", 8.49, 11.3, 1.69], ["Mo", 9.42, 1.62, 3.33], ["Mo", 0.92, 7.62, 6.6], ["Mo", 8.77, 11.76, 10.86], ["Mo", 8.74, 2.6, 11.66], ["Mo", 4.46, 5.96, 10.52], ["Mo", 11.33, 9.41, 5.11], ["Mo", 6.7, 1.27, 1.96], ["Mo", 1.65, 11.93, 0.34], ["Mo", 8.04, 9.2, 9.46], ["Mo", 9.15, 11.07, 4.44], ["Mo", 8.54, 4.11, 9.23], ["Mo", 5.78, 6.42, 1.89], ["Mo", 7.45, 10.69, 6.27], ["Mo", 3.32, 7.44, 4.74], ["Mo", 1.45, 5.47, 5.44], ["Mo", 6.52, 4.45, 11.42], ["Mo", 6.29, 10.52, 0.45], ["Mo", 7.82, 1.43, 9.01], ["Mo", 11.25, 0.88, 0.42], ["Mo", 8.96, 8.53, 0.1], ["Mo", 8.55, 4.01, 1.95], ["Mo", 9.91, 6.6, 2.54], ["Mo", 1.58, 2.4, 1.91], ["Mo", 10.98, 6.31, 5.11], ["Mo", 6.91, 6.32, 9.24], ["Mo", 3.83, 3.63, 10.93], ["Mo", 1.87, 5.01, 0.55], ["Mo", 8.91, 8.24, 4.77], ["Mo", 4.36, 2.82, 6.41], ["Mo", 2.01, 8.31, 10.7], ["Mo", 1.18, 2.48, 11.23], ["Mo", 11.34, 7.26, 11.16], ["Mo", 3.77, 1.71, 9.12], ["Mo", 2.65, 0.86, 6.57], ["Mo", 1.71, 5.86, 10.19], ["Mo", 6.15, 5.71, 6.78], ["Mo", 0.26, 4.39, 3.04], ["Mo", 6.5, 11.12, 3.49], ["Mo", 4.77, 9.4, 2.53], ["Mo", 6.37, 7.94, 11.41], ["Mo", 9.22, 3.74, 4.72], ["Mo", 4.36, 2.96, 2.28], ["Mo", 3.14, 10.25, 8.97], ["Mo", 2.54, 2.95, 4.41], ["Mo", 11.05, 4.33, 10.04], ["Mo", 5.38, 0.68, 6.91], ["Mo", 10.28, 9.51, 2.53], ["Mo", 10.46, 10.97, 7.16], ["Mo", 6.64, 3.31, 3.84], ["Mo", 11.41, 5.71, 7.63], ["Mo", 1.78, 9.68, 5.37], ["Mo", 10.06, 3.05, 7.48], ["Mo", 7.48, 7.99, 7.08], ["Mo", 9.79, 6.95, 9.29], ["Mo", 7.34, 3.11, 6.73], ["Mo", 7.63, 8.84, 2.46], ["Mo", 5.5, 8.82, 8.67], ["Mo", 10.49, 9.79, 9.82]]}, "run_times": ["melting and quenching, on the learned potential PET-MAD-XS, 3 runs (140 atoms): 1,082 to 1,107 s each on 4 vCPUs (AMD EPYC).", "relaxations with the learned potential PET-MAD, and not DFT, 3 runs (140 atoms): 30 to 57 s each on 4 vCPUs (AMD EPYC).", "PBEsol relaxation, in VASP, 8 runs (140 atoms): 1,155 to 2,838 s each on 32 vCPUs (AMD EPYC, Intel Xeon).", "r²SCAN single point with optical matrix elements, in VASP, 3 runs (140 atoms): 1,001 to 1,207 s each on 32 vCPUs (AMD EPYC).", "PBEsol single point with optical matrix elements, in VASP, 3 runs (140 atoms): 703 to 992 s each on 32 vCPUs (AMD EPYC, Intel Xeon).", "LDA single point with optical matrix elements, in VASP, 3 runs (140 atoms): 625 to 1,030 s each on 32 vCPUs (AMD EPYC, Intel Xeon)."]}